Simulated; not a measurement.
{"formula": "Cs2CeTe3O12", "space_group": "R-3m", "property": "refractive index and optical absorption", "method": {"name": "r²SCAN by independent particles, moved to HSE06's gap, without excitons, local fields, phonons or spin–orbit coupling", "program": "dft", "known_error": "In our tests on 54 crystals with direct gaps over 1.2 eV, it missed the refractive index measured below the gap by 3% on average, while Abbe numbers were about a quarter too high, and absorption near the edge was often only half the measured."}, "notes": ["If p, d or f levels of Te form a band edge, spin–orbit coupling mixes them, which can brighten a weak or forbidden transition, though not one that parity forbids, and can shrink the spread between polarisations. r²SCAN misplaces the f levels of Ce, so the transitions from or to them are unreliable.", "The onsets share the error of HSE06's gap. In our three tests on gaps that end in an empty f level, HSE06 without spin–orbit coupling lay 0 to 1.1 eV above the measured optical gap.", "Coordinates of k are in the reciprocal axes of the conventional cell.", "The remaining notes are on the crystal's structure and ground state.", "The gap in r²SCAN is typically 20 to 30% too narrow, by our tests."], "values": {"refractive_index_at_long_wavelengths": 1.87, "electronic_permittivity": 3.5, "refractive_index_at_589_nm": 1.92, "refractive_index_at_589_nm_by_polarisation": {"across c": 1.9, "along c": 1.96}, "birefringence_at_long_wavelengths": 0.051, "birefringence_at_589_nm": 0.059, "abbe_number": 25, "onset_of_direct_absorption_at_1_per_μm_eV": 3.69, "onset_above_band_gap_eV": 0.32, "onset_of_direct_absorption_at_10_per_μm_eV": 4.29, "direct_absorption_at_589_nm_per_μm": 0, "efficiency_of_an_ideal_solar_cell_0.5_μm_thick_by_direct_absorption_percent": 0.8}, "structure": {"cell": {"a": 7.288, "c": 19.26}, "sites": [["Cs", "6c", 0, 0, 0.3808], ["Ce", "3a", 0, 0, 0], ["Te", "9d", 0.5, 0, 0.5], ["O", "18h", 0.1311, 0.8689, 0.1837], ["O", "18h", 0.1387, 0.8613, 0.9292]], "relaxed_in": "r²SCAN", "starting_structure": "a guess, made by putting other elements into another crystal's structure, and relaxing or resizing it with learned potentials"}, "ground_state": {"method": "r²SCAN", "program": "dft", "energy_above_hull_meV_per_atom": 0, "magnetic_order": "none"}, "notes_on_the_results": {"notes": ["Every transition is moved up by 1.27 eV, which makes the least direct gap 3.41 eV, as in HSE06. The band gap in HSE06 is 3.38 eV, and without phonons nothing is absorbed between the two.", "The transition across r²SCAN's least direct gap, at the zone-boundary point k = (0, 0, 1.5), is forbidden or nearly so: its Kane energy 2|p|²/m is under 0.01 eV. No transition at that point up to 3.0 eV higher has a mean Kane energy of 1 eV.", "Some polarisation reaches 1 per μm at 3.58 eV, and at 3.80 eV all of them do, a spread of 0.22 eV. By axis, it is first reached at 3.58 eV across c and 3.80 eV along c.", "Up to 10 eV, the mean ε₂, smoothed by 0.1 eV, has peaks of 2.1 at 5.4 eV and 2.0 at 6.8 eV."]}, "run_times": {"this_property": ["HSE06 single point with band energies (18 atoms, 50 k-points, bands at 2 k-points): 79 s on 16 vCPUs (AMD EPYC).", "r²SCAN single point with independent-particle optics (18 atoms, 4×4×4 k-mesh, 148 bands, k·p interpolation between the k-points): 60 s on 4 vCPUs (AMD EPYC).", "r²SCAN single point with independent-particle optics (18 atoms, 4×4×4 k-mesh, 1 k-point for the optics, 40 empty bands): 24 s on 4 vCPUs (AMD EPYC).", "Together these used 27 vCPU-minutes."]}}